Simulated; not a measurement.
{"material": "GaN with Ca on 4.17% of the cation sites and Ge on 4.17% of the cation sites, stress-free", "wanted": "its permittivity, stiffness and piezoelectric constants", "series": ["GaN with 2 Ca on cation sites and 2 X on cation sites, in a cell of 48 formula units, stress-free: the element X changes", "GaN with 2 X on cation sites and 2 Ge on cation sites, in a cell of 48 formula units, stress-free: the element X changes", "GaN with n Ca on cation sites and n Ge on cation sites, in a cell of 48 formula units, stress-free: the number n changes"], "method": "Plane-wave PAW DFT in our DFT code, at 0 K, in a neutral periodic cell of 48 formula units, Ga44Ca2Ge2N48, with a smooth cutoff centred at 570 eV (510 in HSE06). Structures were searched with the learned potential PET-MAD, and relaxed on the forces of r²SCAN+rVV10. The cations are in one fixed quasi-random arrangement. The cell's a and c are relaxed, and it keeps its hexagonal shape. Values in r²SCAN, PBEsol, LDA and HSE06 are each relaxed again in that functional, on its own lattice. Gaps are between the last filled and the first empty level on four k-points that include Γ, after a search for lower electronic states. Optical permittivities and Born charges are by perturbation theory, on k-points that our DFT code refines. The ions' harmonic response, the stiffness and the Berry phases are by finite differences on a shifted 2×2×2 k-mesh, and in HSE06 on those four points.", "definitions": "Permittivities are relative and at fixed strain, stiffnesses are at fixed field, and piezoelectric constants are the proper ones. All are those of one domain, with no part from moving walls, hopping defects or a change of phase. Axis 3 is c, from a cation to the anion that it bonds along c, and the tensors are averaged about it. d33f = e33/C33 and e31f = e31 − e33·C13/C33 are a clamped film's, kt² = e33²/(e33² + ε₀·ε33·C33), and the sound speed is the longitudinal one at open circuit. The effective polar frequency is that at which one vibration with all the Born charges' strength would give the ions' part of the permittivity. The shifts are means along axis 3, for a field or a strain along it, and linearity is tested only there. Coordinations are Hoppe's effective ones.", "known_errors": ["Mean errors of r²SCAN+rVV10 against measurements at room temperature, with marks that were set beforehand: undoped wurtzites' stiffness, 5% on 15 values (mark 10%); undoped wurtzites' piezoelectric constants, 17% on 6 values (mark 20%); undoped wurtzites' static permittivity, 8% on 5 values (mark 15%); d33 in wurtzite alloys other than AlScN, 57% on 4 values (mark 30%), which misses; their gain in d33, 37% on 6 changes with doping (mark 50%); wurtzites' optical permittivity, 12% on 11 values (mark 10%) and 37% on 5 changes with doping (mark 50%), which misses.", "For GaN alone, the sizes were off by these amounts: static permittivity +0 to +1% (2 values); stiffness −2 to +5% (5 values); optical permittivity +1% (1 value).", "Most alloys' measured values are films' or resonators', and laboratories differ by up to about half, so that error may not all be the method's. Strained films, GaN's piezoelectric constants and hosts other than AlN, GaN and ZnO weren't checked against measurements.", "Against denser k-meshes, in three alloys, the semilocal permittivities, stiffnesses and e33 moved by 0.2% at most, and the shears' e by under 2%.", "In 8 polar cells VASP, along our DFT code's patterns of shifts, differed on average by 12.6% in the ions' part of ε33, 1.2% in e33 and 0.3% in C33.", "In 12 nitride alloys, the standard deviation between two or three quasi-random arrangements was 0 to 8% in e33, 1 to 12% in d33f and 0 to 5% in ε33."], "phases": {"wurtzite": {"static_permittivity_33": {"r²SCAN+rVV10": 10.74, "r²SCAN": 10.83, "PBEsol": 11.41, "LDA": 10.93, "HSE06": 10.46}, "static_permittivity_11": {"r²SCAN+rVV10": 9.75, "r²SCAN": 9.82, "PBEsol": 10.34, "LDA": 9.94, "HSE06": 9.44}, "optical_permittivity_33": {"r²SCAN+rVV10": 5.58, "r²SCAN": 5.58, "PBEsol": 6.09, "LDA": 5.88, "HSE06": 5.24}, "optical_permittivity_11": {"r²SCAN+rVV10": 5.44, "r²SCAN": 5.43, "PBEsol": 5.92, "LDA": 5.73, "HSE06": 5.12}, "e33_C_per_m2": {"r²SCAN+rVV10": 0.82, "r²SCAN": 0.75, "PBEsol": 0.78, "LDA": 0.84, "HSE06": 0.8}, "e31_C_per_m2": {"r²SCAN+rVV10": -0.43, "r²SCAN": -0.4, "PBEsol": -0.42, "LDA": -0.46, "HSE06": -0.41}, "e15_C_per_m2": {"r²SCAN+rVV10": -0.33, "r²SCAN": -0.3, "PBEsol": -0.31, "LDA": -0.34, "HSE06": -0.3}, "d33_pm_per_V": {"r²SCAN+rVV10": 3.1, "r²SCAN": 2.8, "PBEsol": 3.1, "LDA": 3.2, "HSE06": 3.0}, "d31_pm_per_V": {"r²SCAN+rVV10": -1.6, "r²SCAN": -1.5, "PBEsol": -1.6, "LDA": -1.7, "HSE06": -1.5}, "d15_pm_per_V": {"r²SCAN+rVV10": -3.6, "r²SCAN": -3.3, "PBEsol": -3.6, "LDA": -3.8, "HSE06": -3.3}, "d33f_pm_per_V": {"r²SCAN+rVV10": 2.2, "r²SCAN": 2.06, "PBEsol": 2.22, "LDA": 2.24, "HSE06": 2.15}, "e31f_C_per_m2": {"r²SCAN+rVV10": -0.66, "r²SCAN": -0.6, "PBEsol": -0.63, "LDA": -0.69, "HSE06": -0.63}, "thickness_coupling_kt2_percent": {"r²SCAN+rVV10": 1.9, "r²SCAN": 1.6, "PBEsol": 1.7, "LDA": 1.9, "HSE06": 1.8}, "C33_GPa": {"r²SCAN+rVV10": 371, "r²SCAN": 367, "PBEsol": 351, "LDA": 375, "HSE06": 370}, "C11_GPa": {"r²SCAN+rVV10": 341, "r²SCAN": 338, "PBEsol": 322, "LDA": 343, "HSE06": 345}, "C12_GPa": {"r²SCAN+rVV10": 133, "r²SCAN": 128, "PBEsol": 124, "LDA": 135, "HSE06": 129}, "C13_GPa": {"r²SCAN+rVV10": 102, "r²SCAN": 98, "PBEsol": 96, "LDA": 104, "HSE06": 100}, "C44_GPa": {"r²SCAN+rVV10": 90, "r²SCAN": 91, "PBEsol": 85, "LDA": 89, "HSE06": 94}, "sound_speed_along_c_km_per_s": {"r²SCAN+rVV10": 7.96, "r²SCAN": 7.93, "PBEsol": 7.76, "LDA": 7.92, "HSE06": 7.98}, "gap_eV": {"r²SCAN+rVV10": 2.18, "r²SCAN": 2.17, "PBEsol": 1.71, "LDA": 1.94, "HSE06": 3.07}, "lattice_constants_A": {"r²SCAN+rVV10": [3.198, 5.199], "r²SCAN": [3.205, 5.21], "PBEsol": [3.203, 5.21], "LDA": [3.173, 5.164], "HSE06": [3.205, 5.202]}, "what_explains_them_in_r²SCAN+rVV10": {"c_over_a": 1.626, "mean_u": 0.3772, "least_and_most_buckling_of_a_column_A": [0.47, 0.71], "volume_per_cation_site_A3": 23.02, "density_g_per_cm3": 5.96, "by_element": {"Ga": {"coordination": 4.0, "bond_A": 1.946, "bader_charge_e": 1.66, "born_charge_11_33_e": [2.64, 2.77], "shift_against_N_pm_per_MV_per_cm": 0.24, "shift_against_N_pm_per_percent_of_strain": 0.79}, "Ca": {"coordination": 4.0, "bond_A": 2.232, "bader_charge_e": 1.44, "born_charge_11_33_e": [2.16, 2.29], "shift_against_N_pm_per_MV_per_cm": 0.24, "shift_against_N_pm_per_percent_of_strain": 2.81}, "Ge": {"coordination": 4.0, "bond_A": 1.879, "bader_charge_e": 2.07, "born_charge_11_33_e": [3.09, 3.2], "shift_against_N_pm_per_MV_per_cm": 0.19, "shift_against_N_pm_per_percent_of_strain": 0.72}, "N": {"coordination": 3.9, "bond_A": 1.946, "bader_charge_e": -1.67, "born_charge_11_33_e": [-2.64, -2.77]}}, "largest_shear_stress_that_the_held_shape_leaves_GPa": 0.2, "effective_polar_frequency_11_33_per_cm": [547, 524], "ions'_part_of_the_permittivity_33": {"linear": 5.16, "between fields of ±1 MV/cm": 5.16}, "with_the_ions_clamped": {"e33_C_per_m2": -0.85, "C33_GPa": 445}, "ions'_part_of_e33_C_per_m2": {"linear": 1.66, "between strains of ±0.5%": 1.66}}}}, "changes": {"from": "GaN, stress-free", "the wurtzite phase's static permittivity along c": {"r²SCAN+rVV10": 0.2, "r²SCAN": 0.2, "PBEsol": 0.22, "LDA": 0.23, "HSE06": 0.18, "methods_agree_on_the_sign": "yes"}, "the wurtzite phase's e33, in C/m²": {"r²SCAN+rVV10": 0.03, "r²SCAN": 0.02, "PBEsol": 0.03, "LDA": 0.03, "HSE06": 0.03, "methods_agree_on_the_sign": "yes"}, "the wurtzite phase's d33 with its plane clamped, in pm/V": {"r²SCAN+rVV10": 0.24, "r²SCAN": 0.24, "PBEsol": 0.26, "LDA": 0.26, "HSE06": 0.23, "methods_agree_on_the_sign": "yes"}, "the wurtzite phase's thickness coupling kt², in %": {"r²SCAN+rVV10": 0.3, "r²SCAN": 0.2, "PBEsol": 0.2, "LDA": 0.2, "HSE06": 0.2, "methods_agree_on_the_sign": "yes"}, "the wurtzite phase's C33, in GPa": {"r²SCAN+rVV10": -33, "r²SCAN": -32, "PBEsol": -31, "LDA": -34, "HSE06": -31, "methods_agree_on_the_sign": "yes"}}, "r²SCAN+rVV10_structure_of_the_wurtzite_phase": {"cell_A": [[9.593, 0.0, 0.0], [0.0, 11.077, 0.0], [0.0, 0.0, 10.398]], "fractional_positions": {"Ga": "0.9990 0.0010 0.0008; 0.1661 0.2508 0.9983; 0.9998 0.1671 0.2499; 0.1651 0.4160 0.2487; 0.0000 0.9994 0.4997; 0.1668 0.2539 0.4999; 0.0000 0.1675 0.7492; 0.1636 0.4171 0.7483; 0.0002 0.4995 0.9987; 0.1660 0.7487 0.9996; 0.0010 0.6648 0.2515; 0.1634 0.9153 0.2488; 0.9958 0.5003 0.5030; 0.1603 0.7496 0.5012; 0.9990 0.6656 0.7495; 0.1633 0.9163 0.7561; 0.3332 0.9992 0.9996; 0.5019 0.2502 0.0042; 0.3323 0.1704 0.2466; 0.4981 0.4169 0.2495; 0.4988 0.2489 0.4976; 0.3333 0.1611 0.7543; 0.3337 0.4998 0.0036; 0.5013 0.7476 0.9972; 0.3318 0.6663 0.2496; 0.5042 0.9166 0.2486; 0.5040 0.7491 0.5003; 0.3296 0.6707 0.7474; 0.5002 0.9154 0.7546; 0.6680 0.0000 0.9997; 0.8328 0.2492 0.9985; 0.6680 0.1660 0.2506; 0.8363 0.4151 0.2502; 0.6685 0.9979 0.5007; 0.8330 0.2478 0.5010; 0.6658 0.1611 0.7479; 0.8344 0.4170 0.7497; 0.6680 0.5005 0.0021; 0.8335 0.7504 0.9980; 0.8331 0.9194 0.2522; 0.6732 0.5014 0.4993; 0.8358 0.7533 0.4999; 0.6716 0.6687 0.7485; 0.8359 0.9173 0.7501", "Ca": "0.3348 0.0040 0.4996; 0.4994 0.4147 0.7471", "Ge": "0.3278 0.5037 0.4978; 0.6680 0.6675 0.2508", "N": "0.9979 0.0008 0.1876; 0.1636 0.2516 0.1854; 0.0012 0.1680 0.4385; 0.1665 0.4240 0.4379; 0.0006 0.0018 0.6888; 0.1679 0.2502 0.6888; 0.9999 0.1670 0.9374; 0.1681 0.4180 0.9369; 0.9997 0.5001 0.1873; 0.1664 0.7476 0.1873; 0.9963 0.6632 0.4385; 0.1470 0.9051 0.4303; 0.9994 0.4991 0.6896; 0.1625 0.7522 0.6892; 0.9990 0.6660 0.9387; 0.1637 0.9151 0.9448; 0.3340 0.9988 0.1913; 0.5035 0.2507 0.1917; 0.3306 0.1929 0.4260; 0.4960 0.4252 0.4436; 0.3307 0.9941 0.7147; 0.4985 0.2247 0.6786; 0.3342 0.1682 0.9438; 0.5014 0.4178 0.9626; 0.3311 0.5007 0.1925; 0.5056 0.7442 0.1885; 0.3328 0.6646 0.4386; 0.5214 0.9041 0.4296; 0.3108 0.5122 0.6728; 0.5011 0.7482 0.6880; 0.3334 0.6658 0.9371; 0.5023 0.9141 0.9441; 0.6688 0.0006 0.1866; 0.8329 0.2507 0.1872; 0.6673 0.1659 0.4374; 0.8346 0.4133 0.4365; 0.6685 0.9944 0.6893; 0.8320 0.2496 0.6889; 0.6665 0.1660 0.9375; 0.8331 0.4165 0.9395; 0.6691 0.5065 0.1949; 0.8286 0.7480 0.1904; 0.6706 0.6657 0.4311; 0.8343 0.9181 0.4385; 0.6883 0.5116 0.6796; 0.8364 0.7531 0.6872; 0.6685 0.6662 0.9380; 0.8342 0.9162 0.9388"}}, "run_times": ["one phase's search with PET-MAD, and its r²SCAN+rVV10 relaxations in our DFT code, 2 runs (96 atoms): 144 to 213 s each on 8 vCPUs (AMD EPYC, Intel Xeon).", "r²SCAN+rVV10 relaxations and responses to fields and strains, for 1 phase, in our DFT code (96 atoms): 6,592 s on 16 vCPUs (Intel Xeon).", "the phases relaxed again in r²SCAN, in our DFT code, with steps from PET-MAD (96 atoms): 73 s on 8 vCPUs (AMD EPYC).", "r²SCAN relaxations and responses to fields and strains, for 1 phase, in our DFT code (96 atoms): 8,746 s on 16 vCPUs (Intel Xeon).", "the phases relaxed again in PBEsol, in our DFT code, with steps from PET-MAD (96 atoms): 35 s on 8 vCPUs (Intel Xeon).", "PBEsol relaxations and responses to fields and strains, for 1 phase, in our DFT code (96 atoms): 3,378 s on 16 vCPUs (Intel Xeon).", "the phases relaxed again in LDA, in our DFT code, with steps from PET-MAD (96 atoms): 90 s on 8 vCPUs (Intel Xeon).", "LDA relaxations and responses to fields and strains, for 1 phase, in our DFT code (96 atoms): 2,179 s on 16 vCPUs (Intel Xeon).", "HSE06 relaxations and responses to fields and strains, for 1 phase, in our DFT code (96 atoms): 23,721 s on 16 vCPUs (Intel Xeon)."]}